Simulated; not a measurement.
{"formula": "NbO2", "space_group": "I4_1/a", "property": "sound speeds, the Debye temperature, and rough estimates of the thermal conductivity", "method": {"name": "Christoffel's equation for sound, starting from the crystal as relaxed in BEEF-vdW", "program": "VASP 6.6.1", "run_in": "BEEF-vdW", "by_quantity": ["Debye temperature, longitudinal speed of sound, transverse speed of sound: BEEF-vdW, from the elastic constants"], "in_general": "The elastic constants, from strained cells in the ground state's own method, give the speeds and the Debye temperature. Cahill's model gives the conductivity of a glass, and Slack's formula a rough one for the crystal, with no scattering calculated and the anharmonicity guessed from Poisson's ratio. In our test on 51 measured crystals, with r²SCAN's elastic constants, Slack's was typically off by a factor of 2.6, either way. The ground state's own program gives the stresses. Our own scripts fit the elastic constants to them, and apply the published formulas."}, "structure": {"origin_choice": 2, "cell": {"a": 13.831, "c": 6.066}, "sites": [["Nb", "16f", 0.1136, 0.1245, 0.4736], ["Nb", "16f", 0.1251, 0.3847, 0.2188], ["O", "16f", 0.0131, 0.3742, -0.0113], ["O", "16f", 0.0252, 0.3757, 0.5033], ["O", "16f", 0.1249, 0.0229, 0.7487], ["O", "16f", 0.1251, 0.0135, 0.2583]], "relaxed_in": "BEEF-vdW", "starting_structure": "a measured one from the Crystallography Open Database"}, "values": {"longitudinal_sound_speed_of_a_polycrystal_in_km/s": 7.35, "shear_sound_speed_of_a_polycrystal_in_km/s": 3.77, "Debye_mean_of_the_sound_speeds_in_km/s": 4.21, "highest_sound_speed_in_any_direction_in_km/s": 7.63, "lowest_sound_speed_in_any_direction_in_km/s": 3.1, "acoustic_impedance_of_a_polycrystal_in_MRayl": 42.0, "Debye_temperature_from_the_elastic_constants_in_K": 546, "least_lattice_thermal_conductivity_at_300_K_by_Cahill's_model_in_W/(m_K)": 1.25, "lattice_thermal_conductivity_at_300_K_by_Slack's_formula_in_W/(m_K)": 3.3}, "notes_on_the_results": {"notes": ["Sound, from the elastic constants by VASP's BEEF-vdW: in a polycrystal 7.35 km/s lengthwise and 3.77 in shear, from a bulk modulus of 201 GPa, a shear modulus of 81.1 GPa and a density of 5.72 g/cm³. Its acoustic impedance is 42.0 MRayl.", "The three waves' speeds in km/s are 7.51, 3.86 and 3.10 along a; 7.63, 3.86 and 3.86 along c. Over all directions they range from 3.10 to 7.63.", "Debye temperature: 546 K, from a mean speed of 4.21 km/s, which is over the single crystal's directions and weights the slowest waves most.", "Cahill's model gives 1.25 W/(m K) at 300 K for the conductivity that its lattice would have as a glass, which is roughly the least that it could have.", "Slack's formula gives 3.3 W/(m K) at 300 K, for 48 atoms in the primitive cell and a Grüneisen parameter of 1.92, which is only guessed from Poisson's ratio, 0.32. No scattering of phonons was calculated."]}, "run_times": {"this_calculation": ["The learned potential PET-OMat, finite-difference Hessian to precondition DFT's relaxation, 5 runs (48 atoms): 16 to 35 s each on 4 vCPUs (AMD EPYC), summing to 2.2 min.", "VASP, BEEF-vdW relaxation in a fixed cell for the elastic constants, 5 runs (48 atoms, 81 k-points): from 25 min (2 steps) to 3.1 h (6 steps) on 32 vCPUs, summing to 7.7 h.", "Together these used 246 vCPU-hours."]}}